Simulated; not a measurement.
{"formula": "CsAlSiO4", "space_group": "Pna2_1", "property": "Seebeck coefficient against doping and temperature", "of": {"carriers": "holes"}, "method": {"name": "Boltzmann equation at a constant relaxation time, on r²SCAN's bands with spin–orbit coupling", "program": "The DFT code and BoltzTraP2 26.3.1", "known_error": "In our only tests with gaps over 1 eV in r²SCAN, on three oxides and TiCoSb, whose gaps reach 2.2 eV, it fell short of all 14 measured coefficients, typically by a third. Our checks add no k-points between the lines that a note describes, so a value can occasionally be off by several times what they show, above all where many bands cross near an edge, as in a supercell."}, "notes": ["Each mass is that of one parabolic band with as many holes and the same conductivity or Seebeck coefficient.", "The values without an axis are for grains of all orientations side by side.", "While one sign of carrier conducts, the coefficient depends on how the relaxation time changes with energy, and not on its length. The second set of values has scattering in proportion to the density of states, which in doped crystals missed measurements by more, nearly always falling short, and sometimes had the wrong sign.", "Doping only moves the Fermi level in the static crystal's bands, which is crude at 10²¹ per cm³. Phonon drag and polarons are left out, and whether the crystal can be so doped or so heated isn't calculated.", "The remaining notes are on the crystal's structure and ground state.", "The gap in r²SCAN is typically 20 to 30% too narrow, by our tests."], "caution": "Some of these results are doubtful; see the notes after them.", "structure": {"cell": {"a": 8.938, "b": 9.445, "c": 5.435}, "sites": [["Cs", "4a", 0.0007, 0.2017, 0], ["Al", "4a", 0.1833, 0.5842, -0.0087], ["Si", "4a", 0.19, 0.4154, 0.491], ["O", "4a", 0.0099, 0.4116, 0.4908], ["O", "4a", 0.2483, 1.0132, 0.7661], ["O", "4a", 0.2474, 0.7563, 0.9552], ["O", "4a", 0.2481, 0.9808, 0.2486]], "relaxed_in": "r²SCAN", "starting_structure": "a measured one from the Crystallography Open Database"}, "values": {"net_doping_per_cm3": [1e+18, 1e+19, 1e+20, 1e+21], "seebeck_coefficient_microvolt_per_K": {"300 K": [737, 539, 344, 164], "600 K": [806, 608, 410, 213], "900 K": [838, 640, 442, 243]}, "seebeck_coefficient_with_scattering_by_density_of_states_microvolt_per_K": {"300 K": [633, 435, 244, 107], "600 K": [757, 559, 362, 179], "900 K": [811, 613, 415, 222]}, "seebeck_coefficient_by_axis_microvolt_per_K": {"a": {"300 K": [794, 596, 396, 193], "600 K": [826, 628, 429, 227], "900 K": [843, 645, 446, 245]}, "b": {"300 K": [712, 514, 319, 139], "600 K": [779, 580, 382, 184], "900 K": [810, 611, 413, 214]}, "c": {"300 K": [718, 520, 327, 158], "600 K": [810, 611, 414, 220], "900 K": [856, 657, 459, 263]}}, "conductivity_over_relaxation_time_1e18_per_ohm_m_s": {"300 K": [0.0085, 0.085, 0.83, 7.5], "600 K": [0.0062, 0.062, 0.62, 5.8], "900 K": [0.005, 0.05, 0.5, 4.7]}, "conductivity_over_relaxation_time_by_axis_1e18_per_ohm_m_s": {"a": {"300 K": [0.0072, 0.072, 0.73, 8.0], "600 K": [0.0071, 0.071, 0.71, 7.0], "900 K": [0.006, 0.06, 0.6, 5.8]}, "b": {"300 K": [0.0097, 0.097, 0.94, 7.6], "600 K": [0.0058, 0.058, 0.57, 5.1], "900 K": [0.004, 0.04, 0.4, 3.6]}, "c": {"300 K": [0.0086, 0.085, 0.82, 6.8], "600 K": [0.0059, 0.059, 0.58, 5.4], "900 K": [0.0049, 0.049, 0.49, 4.7]}}, "fermi_level_below_the_valence_band_top_eV": {"300 K": [-0.15, -0.09, -0.03, 0.04], "600 K": [-0.37, -0.25, -0.13, 0.0], "900 K": [-0.6, -0.43, -0.25, -0.06]}, "conductivity_mass_in_electron_masses": {"300 K": [3.3, 3.3, 3.4, 3.8], "600 K": [4.5, 4.5, 4.5, 4.8], "900 K": [5.7, 5.7, 5.7, 6.0]}, "seebeck_mass_in_electron_masses": {"300 K": [6.6, 6.6, 6.7, 7.0], "600 K": [5.6, 5.6, 5.6, 5.4], "900 K": [4.8, 4.8, 4.8, 4.6]}, "highest_power_factor_over_relaxation_time_1e10_W_per_m_K2_s": {"300 K": 20, "600 K": 26, "900 K": 28}, "doping_at_that_power_factor_per_cm3": {"300 K": 1e+21, "600 K": 1e+21, "900 K": 1e+21}, "seebeck_coefficient_at_that_power_factor_microvolt_per_K": {"300 K": 164, "600 K": 213, "900 K": 243}, "gap_of_these_bands_eV": 5.38}, "ground_state": {"method": "r²SCAN", "program": "dft", "energy_above_hull_meV_per_atom": 0, "magnetic_order": "none"}, "notes_on_the_results": {"notes": ["The bands have a gap of 5.38 eV, against a gap of 5.38 eV without spin–orbit coupling.", "Within 0.3 eV of their top, the valence bands have maxima at Γ (one valley), at the zone-boundary point k = (0.5, 0, 0) (one valley, 0.03 eV lower), at Γ (one valley, in one spin–orbit branch, 0.06 eV lower), at the zone-boundary point k = (0, 0, 0.5) (one valley, 0.06 eV lower) and further off at other points. Here k is in the reciprocal axes of the conventional cell. Valleys with a barrier of under 15 meV between them count as one. Where the coupling parts the spins, a valley that is named for a point may lie beside it. Where two bands cross, the interpolation can make the crossing look like a valley.", "The sums count the calculated bands' states within 1.2 eV of the band edges, with BoltzTraP2's limit on the Fermi function's argument (fd._FD_XMAX) set to 60. For the second set, our script finds the mean squared velocity at each energy in bins of 0.005 meV, on up to eight randomly shifted k-meshes.", "BoltzTraP2 interpolated the bands from 302 k-points that symmetry leaves distinct, and misses further points near the edges by about 1 meV. The crystal's lattice planes lie up to 9.4 Å apart, so each k-point near a band edge was put on a line of 12 across the zone, at right angles to those planes. As a check, the sums were repeated with lines of half as many, and with a Fourier series that is smoother from one line to the next, each time with other random shifts. That changes the given tables of Seebeck coefficients and conductivities by 2% or less, with a coefficient's size taken as at least 86 μV/K and at most 500.", "The highest power factor is sought among the dopings of 10¹⁷ to 10²¹ per cm³ that give the coefficient the carriers' own sign, and leave the Fermi level within 0.5 eV of the gap. At 300, 600 and 900 K it is still rising at one of those limits."]}, "run_times": {"this_property": ["r²SCAN+SOC single point with band energies, 3 runs (28 atoms, 24 k-points): from 36 s (bands at 29 k-points) to 96 s (bands at 85 k-points) on 16 vCPUs (AMD EPYC), summing to 2.9 min.", "r²SCAN+SOC single point with band energies (28 atoms, 24 k-points, bands at 198 k-points): 16 min on 16 vCPUs (Intel Xeon).", "BoltzTraP2, band interpolation and Boltzmann transport, 3 runs (28 atoms, 28 bands): from 34 s (203 irreducible k-points) to 40 s (302 irreducible k-points) on 4 vCPUs (AMD EPYC), summing to 1.8 min.", "BoltzTraP2, band interpolation and search for valleys (28 atoms, 28 bands, 110 irreducible k-points): 4 s on 4 vCPUs (AMD EPYC).", "Together these used 5.2 vCPU-hours."]}}